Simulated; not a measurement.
{"material": "amorphous SiO₂/largely crystalline HfO₂ with an oxide layer of 75% Zr and 25% Ga", "family": "dipole layers between amorphous silica and largely crystalline hafnia", "design": {"dopant": "Ga", "codopant": "Zr", "share": 75}, "added_cations_1e14_per_cm2": {"Ga": 1.81, "Zr": 5.44}, "method": "Learned potentials made this structure. NEP89 quenched the two films, and PET-MAD relaxed them, and then, with every mass set to 25 u, melted the middle of the stack at 5000 K, held it at 3200 K for 4.5 ps, cooled it to 1400 K in 9 ps and then to 100 K, and relaxed it. r²SCAN at 500 eV (PAW, Γ point, dipole correction) then relaxed it for up to 12 steps, towards 0.12 eV/Å. Atoms tagged 0 stayed where the potentials put them, and those tagged 2 moved as one body. The undoped stacks' and crystalline oxides' values were calculated beforehand in the DFT code, with the same PAW files. A threshold shift is the vacuum step of a blank, which is the same stack with a layer of HfO₂, less this stack's.", "check_against_measurements": "This method missed its check: for six elements, differences between mean shifts were 0.32 V off, where 0.25 was allowed and predicting no change gives 0.44. That supports a large change's direction, and not its size. The other quantities are unchecked. No measured shift was compared for Ga. No measured shift was compared for Zr.", "limits": "There is no silicon channel, gate metal or fixed charge, and the layer was put at the interface by hand. The potentials have no explicit long-range electrostatics. PET-MAD's energies favour large dipoles more than r²SCAN's do, so it probably exaggerates differences between layers. The slab's free faces can set its gap. The melt's height is fixed by an assumed volume for each oxide, which the added thickness mostly repeats.", "note": "This is one small glass. Its step scatters from glass to glass by 0.6 to 1.2 V, depending on the layer, so only the mean of many is a prediction. A state's shares are as the DFT code divides it among the atoms, and another division would give other shares.", "zero_of_the_shifts": "The blank only adds HfO₂ to HfO₂, which should shift nothing, yet its vacuum step lies 0.26 ± 0.05 V from that of the stack with no layer, for an unknown cause. So the zero of these shifts is unsure by about that much, and those from the blank were mostly more negative than the measured ones. This layer's mean shift is negative from the blank and positive from the stack with no layer, so the calculation doesn't show which way it moves a threshold.", "threshold_shift_of_all_cells_V": {"mean": -0.152, "standard_error": 0.068, "cells": 128, "mean_from_the_stack_with_no_layer": 0.113}, "r2SCAN": {"vacuum_step_hafnia_less_silica_eV": -2.152, "slab_gap_eV": 4.03, "highest_filled_state_shares": {"Si": 0.03, "O": 0.95, "Hf": 0.0, "Ga": 0.0, "Zr": 0.02}, "lowest_empty_state_shares": {"Si": 0.0, "O": 0.39, "Hf": 0.59, "Ga": 0.0, "Zr": 0.02}, "threshold_shift_V": 0.311, "largest_force_left_eV_per_angstrom": 0.108, "dopants": {"Ga": {"effective_coordination_number": 4.27, "oxygen_bond_angstrom": 1.874, "share_of_its_oxygens_on_Si": 0.38, "share_of_its_oxygens_on_Hf": 0.62}, "Zr": {"effective_coordination_number": 4.98, "oxygen_bond_angstrom": 2.075, "share_of_its_oxygens_on_Si": 0.48, "share_of_its_oxygens_on_Hf": 0.48}}, "Si_O_Si_bridges": 40, "oxygens_on_one_Si": 16, "O_O_bonds": 0}, "structure_from_the_learned_potentials": {"cell_angstrom": [10.5, 10.5, 29.0], "elements": "Si O O O O Si Si O O O Si O Si O O Si Si O Si Si O O O O O O O Si O O Si O O O O O O O Si O Si Si O O Si O Si O O O O Si O O O O Si O O O Si O O Si O O Si O O Si Si Si O O O O Hf O O Hf Hf O O O O O Hf O O O O O Hf O O O Hf O O O O O O Hf O O Hf Hf Hf O O O O O Hf O O Hf Hf Hf O O Hf O O Hf O O O O Hf Hf O O Hf O Hf O Hf Hf O Hf Hf O O O O O O Ga Zr Zr O Zr Zr O O Ga O O O O Zr O O O Zr", "tags": "11111010010010001101010101001101001111001001101010010010000111100101101111211121121112111212112221221111212212122111111222222121212211222212222211111111111111111111111", "positions_angstrom": [[0.772, 5.576, 11.349], [1.966, 6.919, 14.654], [0.525, 9.022, 13.648], [0.436, 0.674, 15.783], [0.601, 4.583, 12.663], [1.683, 9.349, 5.842], [9.162, 6.85, 9.562], [3.358, 4.165, 8.438], [4.925, 0.256, 5.6], [4.056, 8.133, 11.96], [9.61, 0.079, 6.027], [5.833, 0.377, 8.067], [4.821, 9.377, 11.275], [0.012, 7.313, 8.719], [5.95, 8.423, 5.271], [5.747, 9.278, 8.337], [8.21, 2.651, 9.868], [3.119, 3.847, 13.759], [7.364, 8.308, 6.115], [6.772, 3.175, 11.585], [2.105, 6.207, 7.686], [0.167, 8.236, 16.097], [8.967, 1.576, 5.849], [8.725, 0.454, 17.838], [4.511, 8.769, 7.391], [5.278, 8.904, 9.796], [7.072, 8.589, 7.698], [4.584, 9.181, 5.797], [9.692, 2.806, 10.494], [3.737, 0.054, 11.391], [1.116, 0.447, 8.148], [6.337, 9.57, 11.879], [8.209, 4.13, 6.539], [3.106, 8.949, 5.119], [10.43, 5.352, 16.02], [1.854, 6.707, 11.82], [7.236, 3.97, 10.197], [1.678, 1.778, 11.78], [8.014, 2.541, 6.771], [8.266, 6.064, 8.439], [7.449, 8.312, 11.632], [0.682, 6.831, 7.314], [0.907, 7.991, 6.236], [1.566, 1.916, 18.0], [3.457, 6.72, 11.502], [1.533, 2.036, 8.133], [9.641, 9.809, 13.407], [8.243, 2.182, 8.343], [1.477, 4.953, 10.007], [2.145, 10.183, 7.154], [6.48, 2.259, 6.363], [2.546, 0.952, 10.705], [10.131, 0.107, 7.584], [10.202, 5.732, 6.658], [7.798, 3.678, 12.738], [7.892, 6.78, 5.946], [8.597, 5.654, 6.89], [3.987, 2.076, 7.173], [8.492, 9.428, 5.707], [8.118, 7.953, 10.2], [4.537, 4.253, 13.137], [3.625, 6.459, 9.893], [9.801, 6.102, 10.869], [5.31, 1.259, 6.804], [0.48, 10.253, 5.148], [3.46, 1.943, 9.793], [3.064, 2.584, 8.371], [1.529, 0.073, 9.707], [3.539, 1.528, 16.25], [2.675, 5.5, 9.006], [1.26, 8.347, 14.928], [3.006, 8.429, 18.284], [8.63, 10.023, 14.72], [7.255, 5.106, 16.217], [1.982, 9.298, 22.067], [9.199, 8.085, 18.49], [5.524, 1.25, 16.213], [5.855, 0.264, 17.937], [8.981, 9.298, 22.065], [7.528, 9.313, 18.3], [2.034, 6.132, 19.708], [3.733, 8.972, 23.88], [3.455, 5.008, 16.206], [7.32, 1.738, 10.95], [0.235, 0.35, 20.186], [1.978, 1.326, 21.865], [0.087, 3.894, 17.551], [5.26, 7.388, 14.852], [7.195, 5.319, 20.142], [5.481, 4.047, 22.065], [9.892, 3.045, 19.276], [8.982, 4.05, 22.069], [5.367, 6.649, 19.798], [7.091, 1.958, 15.179], [3.731, 1.279, 23.82], [0.23, 6.531, 23.83], [3.733, 10.411, 22.349], [2.491, 9.402, 15.374], [7.232, 6.53, 23.825], [1.983, 4.05, 22.064], [4.149, 8.083, 17.189], [8.73, 3.071, 16.878], [3.857, 0.086, 20.294], [5.481, 1.31, 19.708], [0.234, 3.72, 23.879], [7.263, 0.086, 20.177], [5.481, 7.826, 23.455], [0.231, 10.413, 22.35], [7.186, 4.177, 18.157], [7.23, 3.72, 23.881], [0.142, 5.768, 20.266], [0.231, 8.974, 23.878], [8.979, 1.326, 21.869], [3.78, 2.386, 19.247], [3.202, 3.298, 17.414], [3.816, 5.32, 20.276], [9.819, 0.678, 12.65], [8.991, 1.411, 19.697], [8.812, 6.624, 19.788], [8.981, 7.826, 23.456], [8.983, 6.578, 21.871], [3.733, 6.53, 23.827], [5.481, 2.575, 23.455], [5.479, 1.325, 21.869], [0.231, 1.28, 23.822], [2.145, 0.998, 19.685], [7.23, 8.971, 23.88], [6.949, 7.894, 19.659], [5.479, 6.573, 21.872], [1.712, 7.459, 18.284], [8.982, 2.575, 23.455], [1.981, 7.827, 23.459], [9.592, 2.741, 14.411], [5.659, 5.655, 18.088], [0.232, 5.165, 22.356], [5.482, 9.297, 22.063], [3.732, 5.164, 22.354], [7.232, 1.279, 23.826], [9.128, 1.228, 15.847], [7.232, 5.162, 22.354], [1.98, 6.578, 21.874], [1.982, 2.575, 23.451], [7.233, 10.413, 22.352], [3.731, 3.721, 23.879], [8.955, 5.42, 18.165], [2.472, 9.988, 18.173], [4.277, 5.596, 12.289], [5.439, 3.152, 17.2], [1.5, 3.413, 16.109], [4.235, 8.796, 15.497], [7.833, 3.785, 14.728], [1.707, 4.907, 14.764], [5.258, 3.183, 12.133], [10.404, 2.519, 12.322], [9.224, 6.974, 16.528], [7.089, 2.575, 19.414], [3.712, 7.865, 19.667], [2.009, 0.503, 16.57], [7.35, 8.298, 16.601], [8.662, 8.831, 12.581], [5.5, 10.047, 15.102], [1.854, 4.559, 18.467], [5.28, 5.75, 16.017], [6.805, 7.225, 12.6], [5.631, 4.485, 14.356], [8.462, 6.957, 14.698], [7.138, 8.326, 14.379]]}, "structure_after_r2SCAN": {"cell_angstrom": [10.5, 10.5, 29.0], "elements": "Si O O O O Si Si O O O Si O Si O O Si Si O Si Si O O O O O O O Si O O Si O O O O O O O Si O Si Si O O Si O Si O O O O Si O O O O Si O O O Si O O Si O O Si O O Si Si Si O O O O Hf O O Hf Hf O O O O O Hf O O O O O Hf O O O Hf O O O O O O Hf O O Hf Hf Hf O O O O O Hf O O Hf Hf Hf O O Hf O O Hf O O O O Hf Hf O O Hf O Hf O Hf Hf O Hf Hf O O O O O O Ga Zr Zr O Zr Zr O O Ga O O O O Zr O O O Zr", "tags": "11111010010010001101010101001101001111001001101010010010000111100101101111211121121112111212112221221111212212122111111222222121212211222212222211111111111111111111111", "positions_angstrom": [[0.78, 5.483, 11.356], [2.108, 6.623, 14.629], [0.634, 8.736, 13.632], [0.62, 0.394, 15.759], [0.634, 4.433, 12.627], [1.683, 9.349, 5.842], [9.186, 6.81, 9.563], [3.358, 4.165, 8.438], [4.925, 0.256, 5.6], [4.085, 8.051, 11.989], [9.61, 0.079, 6.027], [5.833, 0.377, 8.067], [4.862, 9.28, 11.276], [0.012, 7.313, 8.719], [5.95, 8.423, 5.271], [5.747, 9.278, 8.337], [8.26, 2.565, 9.877], [3.179, 3.603, 13.72], [7.364, 8.308, 6.115], [6.8, 3.075, 11.551], [2.105, 6.207, 7.686], [0.332, 7.944, 16.093], [8.967, 1.576, 5.849], [8.927, 0.12, 17.834], [4.511, 8.769, 7.391], [5.299, 8.844, 9.787], [7.072, 8.589, 7.698], [4.584, 9.181, 5.797], [9.741, 2.621, 10.519], [3.795, -0.023, 11.353], [1.116, 0.447, 8.148], [6.382, 9.443, 11.882], [8.209, 4.13, 6.539], [3.106, 8.949, 5.119], [10.62, 5.079, 16.067], [1.857, 6.618, 11.846], [7.354, 3.918, 10.244], [1.758, 1.668, 11.806], [8.014, 2.541, 6.771], [8.266, 6.064, 8.439], [7.491, 8.209, 11.631], [0.682, 6.831, 7.314], [0.907, 7.991, 6.236], [1.799, 1.474, 17.993], [3.464, 6.632, 11.55], [1.533, 2.036, 8.133], [9.772, 9.576, 13.409], [8.243, 2.182, 8.343], [1.479, 4.918, 9.991], [2.145, 10.183, 7.154], [6.48, 2.259, 6.363], [2.603, 0.882, 10.682], [10.131, 0.107, 7.584], [10.202, 5.732, 6.658], [7.811, 3.441, 12.767], [7.892, 6.78, 5.946], [8.597, 5.654, 6.89], [3.987, 2.076, 7.173], [8.492, 9.428, 5.707], [8.166, 7.928, 10.198], [4.575, 4.113, 13.12], [3.643, 6.398, 9.939], [9.817, 6.036, 10.866], [5.31, 1.259, 6.804], [0.48, 10.253, 5.148], [3.474, 1.916, 9.782], [3.064, 2.584, 8.371], [1.555, 0.04, 9.693], [3.721, 1.162, 16.221], [2.675, 5.5, 9.006], [1.394, 8.051, 14.893], [3.178, 7.981, 18.214], [8.804, 9.742, 14.76], [7.373, 4.759, 16.218], [2.204, 8.911, 22.071], [9.411, 7.748, 18.518], [5.693, 0.865, 16.226], [6.05, -0.12, 17.945], [9.202, 8.911, 22.069], [7.745, 8.962, 18.326], [2.246, 5.72, 19.708], [3.954, 8.585, 23.884], [3.593, 4.656, 16.248], [7.306, 1.643, 10.887], [0.446, -0.037, 20.197], [2.2, 0.938, 21.869], [0.237, 3.614, 17.576], [5.454, 7.031, 14.825], [7.404, 4.946, 20.154], [5.703, 3.659, 22.069], [10.087, 2.685, 19.28], [9.204, 3.663, 22.073], [5.577, 6.262, 19.809], [7.25, 1.602, 15.214], [3.953, 0.892, 23.824], [0.452, 6.144, 23.834], [3.955, 10.024, 22.353], [2.652, 9.081, 15.324], [7.454, 6.143, 23.829], [2.204, 3.663, 22.068], [4.277, 7.624, 17.076], [8.902, 2.756, 16.902], [4.086, -0.327, 20.292], [5.685, 0.93, 19.706], [0.456, 3.333, 23.883], [7.49, -0.295, 20.184], [5.703, 7.438, 23.459], [0.452, 10.026, 22.354], [7.358, 3.802, 18.16], [7.452, 3.333, 23.885], [0.348, 5.387, 20.257], [0.452, 8.586, 23.882], [9.201, 0.939, 21.873], [3.975, 1.975, 19.256], [3.369, 2.908, 17.422], [4.036, 4.933, 20.29], [9.956, 0.454, 12.672], [9.213, 1.044, 19.702], [9.015, 6.264, 19.792], [9.202, 7.439, 23.46], [9.204, 6.19, 21.875], [3.955, 6.143, 23.831], [5.703, 2.187, 23.459], [5.701, 0.938, 21.873], [0.453, 0.893, 23.826], [2.369, 0.562, 19.667], [7.451, 8.584, 23.884], [7.15, 7.513, 19.65], [5.701, 6.186, 21.876], [1.892, 7.002, 18.249], [9.203, 2.188, 23.459], [2.202, 7.44, 23.463], [9.71, 2.51, 14.414], [5.826, 5.267, 18.109], [0.454, 4.778, 22.36], [5.704, 8.909, 22.067], [3.954, 4.776, 22.358], [7.454, 0.892, 23.83], [9.315, 0.927, 15.864], [7.454, 4.775, 22.358], [2.202, 6.19, 21.878], [2.203, 2.188, 23.455], [7.454, 10.026, 22.356], [3.953, 3.334, 23.883], [9.11, 5.096, 18.155], [2.677, 9.549, 18.138], [4.262, 5.517, 12.387], [5.612, 2.756, 17.233], [1.627, 3.092, 16.15], [4.382, 8.416, 15.406], [7.911, 3.452, 14.729], [1.83, 4.615, 14.802], [5.267, 3.137, 12.016], [10.478, 2.34, 12.335], [9.394, 6.677, 16.532], [7.293, 2.195, 19.42], [3.916, 7.45, 19.591], [2.184, 0.134, 16.552], [7.539, 7.973, 16.627], [8.726, 8.644, 12.607], [5.676, 9.668, 15.108], [2.048, 4.124, 18.527], [5.398, 5.444, 16.048], [6.884, 7.068, 12.566], [5.672, 4.224, 14.355], [8.635, 6.645, 14.695], [7.318, 8.02, 14.379]]}, "run_times": ["melt and quench of 2 cells with the learned potential PET-MAD, 64 runs (167 atoms): 3,161 to 8,061 s each on 4 vCPUs (AMD EPYC).", "r²SCAN relaxation, 128 runs (167 atoms): 102 to 1,540 s each on 16 vCPUs (AMD EPYC, Intel Xeon).", "HSE06 single point, 4 runs (167 atoms): 429 to 644 s each on 16 vCPUs (AMD EPYC)."]}